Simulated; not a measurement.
{"formula": "CoAl6", "space_group": "Cmcm", "property": "orbital make-up of the electronic states", "method": {"name": "r²SCAN, with Löwdin's projections of the states", "program": "our DFT code", "known_error": "In our tests on 61 crystals, our DFT code and VASP agreed within 0.05 eV on a centre and 1 point on a share nine times in ten, but another choice of orbitals often changes a share by 10 to 60% of itself, and typically moves a centre by 0.1 eV, or by 0.3 for an early metal's d and 0.7 for a metal's p."}, "notes": ["Our DFT code projects the states on free atoms' orbitals, made orthogonal by Löwdin's method, and our own script averages over energy, so counts and shares are approximate.", "A shell's centre is the mean energy of the middle 80% of its filled states, over all its element's atoms, and its marks are the means around their 10% and 90% points. Its count includes its share of the bonds, so a formally empty shell has one too.", "Energies are from the Fermi level, and states are counted down to −12 eV, or −17 for Al 3p. A shell may have gaps between its marks, so its centre is a mean and needn't be a level. Weight in a distant band can pull a mark far out, and the centre too.", "Densities of states are of both spins, and are converged to about 5%, except beside narrow peaks and in dips. Those at the Fermi level are averaged over about 0.1 eV, so beside a steep edge they take in its tail.", "The rest of the states lies in shells that aren't named, such as most elements' outer s, or in no orbital, as between the atoms. Most metals' empty p shells aren't projected on, so their neighbours' counts and shares take in part of that weight.", "The remaining notes are on the crystal's structure and ground state.", "r²SCAN puts the magnetic metals Cr, Fe and Co too low in energy beside many of their compounds, so one that has been made can seem unstable, most of all where that element is among its competing phases."], "values": {"filled_shells": {"Co 3d": {"electrons_per_atom": 8.1, "centre_eV": -2.47, "lower_mark_eV": -4.0, "upper_mark_eV": -1.2}, "Al 3p": {"electrons_per_atom": 2.1, "centre_eV": -4.7, "lower_mark_eV": -9.2, "upper_mark_eV": -1.2}}, "states_at_the_fermi_level_per_eV_per_atom": 0.42, "mean_states_per_eV_per_atom_in_ranges_from_the_fermi_level": {"−1.5 to 0 eV": 0.3, "−0.3 to 0 eV": 0.35, "0 to 0.3 eV": 0.45, "0 to 1.5 eV": 0.44}, "shares_at_the_fermi_level_percent": {"Al 3p": 41, "Co 3d": 27, "the rest": 32}, "states_at_the_fermi_level_per_eV_per_atom_of_its_element": {"Co 3d": 0.8, "Al 3p": 0.2}}, "structure": {"cell": {"a": 7.394, "b": 6.383, "c": 8.694}, "sites": [["Co", "4c", 0, 0.0365, 0.25], ["Al", "8e", 0.1792, 0, 0], ["Al", "8f", 0, 0.3538, 0.0997], ["Al", "8g", 0.1814, 0.7055, 0.25]], "relaxed_in": "r²SCAN", "starting_structure": "a calculated one from the Alexandria database"}, "ground_state": {"method": "r²SCAN", "program": "our DFT code", "energy_above_hull_meV_per_atom": 59, "magnetic_order": "none"}, "notes_on_the_results": {"notes": ["Within 1.5 eV of the Fermi level the density of states, per eV and atom and averaged over about 0.1 eV, is highest (0.48) at +0.10 eV. Within 1.5 eV of the Fermi level it is lowest (0.21) at −0.90 eV."]}, "run_times": {"this_property": ["Our DFT code, r²SCAN single point with density of states (14 atoms, 256 k-points, 1,568-point k-mesh for the density of states): 16 s on 16 vCPUs (AMD EPYC)."]}}